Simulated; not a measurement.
{"formula": "Pb2UTeO8", "space_group": "P2_1/c", "property": "surface energy and band edges", "of": {"face": "(1 0 0)", "termination": "half a plane of Pb, with 2 O at 1.15 Å beneath it as cut"}, "method": {"name": "r²SCAN on a slab, with HSE06 for the band edges that are marked so", "program": "dft", "known_error": "In our tests on ten faces, ionisation energies were on average 0.4 eV off in HSE06 and 0.8 in r²SCAN, and up to 1.1 and 1.7 too low (MgO), and seven faces' affinities 0.3 and 0.4 eV off on average, and up to 0.9 and 1.2; the surface energy is untested."}, "notes": ["The band edges are the crystal's own, and leave out the face's states in the gap.", "The cut leaves half of one plane on each side, and a face that ends in a whole plane can have very different values.", "The slab is bare and stoichiometric. A learned potential (PET-OMat) chose its cut and starting positions, from which r²SCAN relaxed it, with its middle held. A reconstruction may have been missed.", "The remaining notes are on the crystal's structure and ground state.", "Where empty 5f levels set the gap, that in r²SCAN can be far narrower than a hybrid functional's, and we haven't tested it against measurement.", "With spin–orbit coupling a gap in r²SCAN is usually too narrow, so it needn't be nearer the real one than the gap without."], "values": {"surface_energy_J_per_m2": 0.36, "ionisation_energy_eV": 5.36, "electron_affinity_eV": 3.33, "ionisation_energy_hse06_eV": 5.82, "electron_affinity_hse06_eV": 2.33, "gap_at_face_eV": 1.89, "empty_surface_states_below_conduction_bottom_eV": 0.15, "tensile_surface_stress_averaged_over_directions_N_per_m": 0.7, "outer_atoms_move_out_from_slab_middle_A": {"Pb": -0.38}}, "structure": {"cell": {"a": 5.769, "b": 7.809, "c": 7.965, "beta": 90.81}, "sites": [["Pb", "4e", 0.4951, 0.1657, 0.6856], ["U", "2a", 0, 0, 0], ["Te", "2c", 0, 0, 0.5], ["O", "4e", 0.1097, 0.0274, 0.7317], ["O", "4e", 0.1296, 0.7304, 0.9961], ["O", "4e", 0.2949, 0.0662, 0.0659], ["O", "4e", 0.297, 0.0826, 0.4344]], "relaxed_in": "r²SCAN", "starting_structure": "a measured one from the Crystallography Open Database", "slab": {"atoms": 72, "thickness_A": 17.3, "surface_cell": {"a": 7.81, "b": 7.96, "gamma": 90.0}}}, "ground_state": {"method": "r²SCAN", "program": "dft", "energy_above_hull_meV_per_atom": 0, "magnetic_order": "none"}, "notes_on_the_results": {"notes": ["The band edges in HSE06 rest on its gap for the crystal, of 3.49 eV. Spin–orbit coupling, which is left out, may narrow this gap, as it does those of UO₃'s forms by 0.4 to 1.0 eV (Wei et al., 2025). Without it, HSE06's gaps for four of those are 0.3 to 1.3 eV wider than the measured ones. A uranyl group also absorbs light from about 2.5 eV (Skrodzki et al., 2018, Sci. Rep. 8, 11629), by an excitation within the group, which a band gap leaves out.", "The cut breaks 12.9 Pb–O (2.48 to 2.67 Å) bonds per nm², besides 6.4 Pb–O (2.93 Å) contacts, for the two new faces together.", "The values leave out spin–orbit coupling, which takes the crystal's gap from 2.04 to 1.88 eV, and can move both band edges."]}, "run_times": {"this_property": ["The learned potential PET-OMat, first guess at the structure, which DFT may not use (24 atoms): 8 s on 4 vCPUs (Intel Xeon).", "The learned potential PET-OMat, screening and relaxations of candidate slabs, 3 runs (at most 128 atoms): from 1.9 min (1 face) to 7.2 min (14 faces) on 16 vCPUs (Intel Xeon), summing to 11 min.", "r²SCAN relaxation in a fixed cell, 8 runs (9 k-points, cell with vacuum): from 23 s (48 atoms, 8 steps) to 1.8 min (72 atoms, 6 steps) on 16 vCPUs, summing to 8.5 min.", "r²SCAN single point, 8 runs (cell with vacuum): from 28 s to 64 s (both of those: 72 atoms, 12 k-points) on 16 vCPUs, summing to 5.4 min.", "r²SCAN single point, 7 runs: from 30 s (24 atoms, 45 k-points) to 61 s (48 atoms, 6 k-points, cell with vacuum) on 4 vCPUs (Intel Xeon), summing to 5.7 min.", "r²SCAN single point with band energies, 4 runs (72 atoms, cell with vacuum): from 32 s (9 k-points, bands at 16 k-points) to 3.8 min (12 k-points, bands at 29 k-points) on 16 vCPUs, summing to 8.6 min.", "r²SCAN single point with band energies, 2 runs (24 atoms, bands at 1 k-point): 24 s (24 k-points) and 27 s (36 k-points) on 4 vCPUs (Intel Xeon).", "HSE06 single point with band energies (24 atoms, 36 k-points, bands at 1 k-point): 1.7 min on 16 vCPUs (AMD EPYC).", "HSE06 single point, 4 runs (48 atoms, cell with vacuum): from 19 min to 27 min (both of those: 6 k-points) on 16 vCPUs (Intel Xeon), summing to 93 min.", "Together these used 35 vCPU-hours.", "These runs were for 4 cuts of its faces together."]}}